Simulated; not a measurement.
{"step": "Si2H6* → 2 SiH3*", "covered_by": "(EtCp)*, 3 in the cell, or 1.9 a nm²", "abbreviations": {"EtCp": "ethylcyclopentadienyl, C7H9"}, "face": "CoSi(100)", "about": "Part of a network of reactions for the thermal atomic layer deposition of CoSi on itself. The slab was cut from the crystal at rev-vdW-DF2's lattice (a = 4.419 Å), and is 7.5 Å thick, with its lowest 50% of atoms held and Co and Si outermost. In rev-vdW-DF2 it had the lowest surface energy, by only 1 to 3%, of 29 endings of 6 low-index faces that aren't polar, each in its smallest cell, at chemical potentials midway between those of the film's equilibria with its two neighbouring solids. In rev-vdW-DF2's tests of this slab with Cl, CO and an adatom, a finer k-mesh than the energies' moved an energy of adsorption by up to 0.008 eV (0.5%), a wider cell (where the site was the same) by 0.005 eV (0.3%), and more held layers by 0.01 eV (0.7%), where the percentages are of those energies' mean size. The clean slab has no moment in rev-vdW-DF2, but r²SCAN+rVV10 has a magnetic state that is 20 meV an atom lower, which isn't used.", "method": "Plane-wave PAW DFT in our DFT code. rev-vdW-DF2 made the structures and vibrations, from starts that learned potentials proposed, and r²SCAN+rVV10, optB88-vdW and RPBE are single points on those structures. optB88-vdW is close kin to rev-vdW-DF2, so their agreement shows little. RPBE has no dispersion, so it binds large fragments too weakly, to the slab and to each other. A star marks what is adsorbed. Energies are electronic, with no zero-point energy unless they say so. PET-MAD ran with D3 dispersion. The slab is Co64Si64, with its lowest 64 atoms held, in a cell of 1.56 nm² by 25 Å, with a dipole correction. Its k-mesh is 2×2 shifted for structures and 2×2 shifted for energies, which are extrapolated from a Gaussian smearing of 0.2 eV. Each energy had a search for lower electronic states. rev-vdW-DF2's also tested for a magnet, and the other methods have spin only where it found one. In a bond or a structure the slab's atoms are marked (s) and the layer's (l), and z is from the slab's highest atom under the layer alone. Atoms count as bonded within 1.22 times the sum of their covalent radii plus 0.1 Å, and hollows of different stacking aren't told apart. Wavenumbers are with the slab held still, so by the reduced mass the stretch of a bond to one of its atoms is too low, by up to about half where that atom is much the lighter. The layer is held still too, so the stretch of a heavy atom's bond to one of its light atoms can be several times too low. The layer's copies are spectators, and whatever the equation names is added to them. Every structure has that same count, which stay whole on the slab but are arranged anew, and its energy is taken against the layer alone, as its own search arranged it, which needn't be the lowest way. What is added can squeeze the spectators into the rest of a small cell, which can cost more than on a wide face at this coverage. Only a metal atom that is added, bare or in a complex, may bond to spectators, and not if one of its ligands is their like. Any other bond to one counts as another species, and so as another step. Whether such a layer would form, or last at a process's temperature, isn't tested here. Each reactant and product is at its lowest found, in a cell of its own with the whole layer. But Si2H6* was sought by landing the free molecule, so a lower form may lie behind a barrier. A path may pass through such a form, and the values still count from the given one.", "the_layer_alone_in_rev-vdW-DF2": {"copies_by_their_bonds": {"C to 1 Co (×2); C to 1 Si": 3}}, "search": "The learned potential PET-MAD began 18 scans and 40 guesses with the bonds half made, tried tops in 112 further arrangements of the spectators, and refined the lowest. DFT tried 3 of its lowest paths, and a lower one may exist. Moves between sites, of the spectators too, are taken to be faster than the step.", "known_errors": ["Against 15 barriers of small molecules on Ru, Rh, Ir and NiAl, derived from measurements (three are those of functionals that match molecular beams, one of them RPBE), the mean absolute error was 0.41 eV (46% of the mean size) in rev-vdW-DF2, 0.50 (55%) in r²SCAN+rVV10, 0.35 (39%) in optB88-vdW and 0.16 (18%) in RPBE. On average rev-vdW-DF2 put the 7 from the gas 0.56 eV (77%) too low, the 5 splittings on the surface 0.29 eV (31%) too low and the 3 recombinations 0.28 eV (22%) too high. In rev-vdW-DF2, 29 differences between them of over 0.2 eV (0.87 on average) were 58% off, and 86% had the right sign. So rev-vdW-DF2 missed our pass mark (0.2 eV and 25%, with differences under 50% off and 85% right in sign). RPBE met it. Trends between faces are barely tested. No measured case had a halogen, a precursor or a large ligand, or was on Mo or a silicide.", "That check is of clean faces. Among spectators only two values were checked, water's binding among O on Ru and CO's barrier to burning among O on Rh (with 0.44 of a layer, against the measured 0.5), and the mean absolute error was 0.18 eV (20% of the mean size) in rev-vdW-DF2, 0.33 (37%) in r²SCAN+rVV10, 0.18 (21%) in optB88-vdW and 0.27 (30%) in RPBE. These are too few for a pass.", "A lower arrangement may exist. A fragment that is no step's reactant has seldom had such a start.", "Of 161 random states and tops on covered faces, a search twice as long from another seed found one lower by over 0.1 eV for 29 (18%), by 1.12 eV at most, and only a higher one for 25. It found one for 1 of the 2 that had none.", "In 14 random cases with no spin in the narrower cells, VASP's r²SCAN+rVV10 gave the saddles' heights over their two ends within 0.008 eV of this program's on average (1.0% of their mean size), and 0.04 eV at worst."], "outcome": "The top is a saddle that was converged on DFT's forces, with a negative curvature along its mode. DFT relaxations from its two sides gave the structures before and after it. Those could stop at 0.05 eV/Å, so either may be a shelf and no true minimum.", "top_above_the_reactants_eV": {"covered": {"r²SCAN+rVV10": 1.33, "optB88-vdW": 1.28, "RPBE": 0.96}}, "top_above_the_free_molecule_eV": {"covered": {"r²SCAN+rVV10": -1.31, "optB88-vdW": -0.98, "RPBE": -0.19, "signs": "agree"}, "clean": {"rev-vdW-DF2": -1.74, "r²SCAN+rVV10": -2.06, "optB88-vdW": -1.56, "RPBE": -0.72}}, "top_above_the_products_eV": {"covered": {"r²SCAN+rVV10": 1.85, "optB88-vdW": 1.49, "RPBE": 1.12}, "clean": {"rev-vdW-DF2": 0.78, "r²SCAN+rVV10": 0.96, "optB88-vdW": 0.62, "RPBE": 0.71}}, "reaction_energy_eV": {"covered": {"rev-vdW-DF2": -0.35, "r²SCAN+rVV10": -0.52, "optB88-vdW": -0.21, "RPBE": -0.16, "range": "0.36 eV, 116% of their mean size (0.31 eV without RPBE)", "signs": "agree"}}, "rise_of_the_top_from_the_clean_face_eV": {"r²SCAN+rVV10": 0.75, "optB88-vdW": 0.59, "RPBE": 0.53, "signs": "agree"}, "entrance": "PET-MAD pressed the molecule through the layer onto the slab and lifted it off in several ways, and DFT relaxed only the highest point of the lowest one or two, with the height of its centre held and springs that keep its bonds from stretching far, which can raise it. A point whose layer then moved by over 0.8 Å is passed over, so the easiest way in may be lower. It lay 6.2 Å from the slab, and at -0.09 eV against the free molecule in rev-vdW-DF2. So no clear barrier over the gas was seen, but the potential may hide one further in. The layer moved by up to 0.3 Å in that relaxation, so a point further in may lie higher.", "rates": {"about": "By transition-state theory, at kT/h over the highest in free energy of the top and the two sides, with no tunnelling, diffusion or count of equivalent paths. Where two fragments meet, a constant is per site, and is to be multiplied by both coverages. The adsorbate's atoms vibrate harmonically on a rigid slab, with imaginary modes and those under 50 cm⁻¹ raised to that, which understates the entropy of what is loosely bound. They leave out the layer's own vibrations and the entropy of its arrangements.", "°C": [200, 300, 400], "forward": {"rev-vdW-DF2_zero_point_change_to_the_top_eV": 0.01, "rev-vdW-DF2_prefactor_over_the_top_at_300_°C_per_s": "3.6e+12", "log10_rate_constant_per_s": {"rev-vdW-DF2": [-1.3, 2.8], "r²SCAN+rVV10": [-1.7, 0.8, 2.5], "optB88-vdW": [-1.2, 1.2, 2.9], "RPBE": [2.1, 4.0, 5.2], "range_without_RPBE": [0.5, 0.4, 0.4]}}, "backward": {"rev-vdW-DF2_zero_point_change_to_the_top_eV": -0.01, "rev-vdW-DF2_prefactor_over_the_top_at_300_°C_per_s": "6.5e+12", "log10_rate_constant_per_s": {"rev-vdW-DF2": [-4.5, -1.5, 0.7], "r²SCAN+rVV10": [-6.8, -3.4, -1.0], "optB88-vdW": [-3.0, -0.2, 1.8], "RPBE": [1.0, 3.1, 4.5], "range": [7.8, 6.5, 5.5], "range_without_RPBE": [3.8, 3.2, 2.8]}}, "from_the_gas": {"about": "Of an ideal gas that is trapped at every collision, and then either leaves or takes this step, on 15 sites a nm². It assumes a free way to where the path begins, which may be a ready hole in the layer, so the real chance may be orders of magnitude lower.", "collisions_per_site_and_s_at_10_Pa": [10000.0, 9300.0, 8600.0], "log10_chance_per_collision_if_the_way_in_is_free": {"rev-vdW-DF2": [0.0, 0.0, 0.0], "r²SCAN+rVV10": [0.0, 0.0, 0.0], "optB88-vdW": [0.0, 0.0, 0.0], "RPBE": [-3.4, -3.7, -3.9], "range": [3.4, 3.7, 3.9], "range_without_RPBE": [0.0, 0.0, 0.0]}}}, "in_rev-vdW-DF2": {"apart": {"Si2H6*": "Si to 1 Co (×2); H to 1 Co (×2)", "SiH3*": "Si to 2 Co and 2 Si; H to 1 Co"}, "along_the_path": {"before": {"eV_against_the_top_on_the_structures_mesh": -0.68, "parting_Si1–Si5_Å": 2.58, "bonded": "Si to 1 Co and 1 Si (×2); H to 1 Co (×2)"}, "top": {"eV_against_the_top_on_the_structures_mesh": 0.0, "parting_Si1–Si5_Å": 3.33, "bonded": "Si to 1 Co and 1 Si; H to 1 Co (×2); Si to 1 Co and 2 Si"}, "after": {"eV_against_the_top_on_the_structures_mesh": -0.28, "parting_Si1–Si5_Å": 3.78, "bonded": "Si to 1 Co and 1 Si (×2); H to 1 Co (×2)"}}, "at_the_top": {"bonds_to_the_slab_Å": {"Si1–Co(s)": [2.29], "Si1–Si(s)": [2.32], "H4–Co(s)": [1.57], "Si5–Co(s)": [2.18], "Si5–Si(s)": [2.73, 2.79], "H6–Co(s)": [1.61]}, "own_bonds_Å": {"Si1–H2": 1.5, "Si1–H3": 1.5, "Si1–H4": 1.67, "Si5–H6": 1.69, "Si5–H7": 1.5, "Si5–H8": 1.51}, "bader_charge_e": 0.03, "bader_charges_e": {"Si1": 1.71, "H2": -0.65, "H4": -0.49, "Si5": 1.84, "H6": -0.44, "H7": -0.66, "H8": -0.66}, "work_function_eV": {"the_layer_alone": 4.06, "with_it": 4.15}, "wavenumbers_cm-1": "202i 110 149 214 275 313 337 446 484 518 538 566 632 659 920 978 1024 1236 1565 1683 2039 2100 2111 2127", "to_the_nearest_spectators_Å": ["H3–H(l) 2.07", "Si1–H(l) 2.86", "Si1–H(l) 2.90"], "structure_Å": "Si1 0.00 0.00 1.85; H2 -0.34 -1.15 2.75; H3 0.32 1.16 2.74; H4 1.56 -0.26 1.33; Si5 -2.82 1.78 1.81; H6 -1.96 3.21 1.52; H7 -2.11 1.28 3.03; H8 -4.25 1.93 2.27; Si(s) -1.22 0.56 -0.04; Co(s) 1.05 -0.42 -0.14; Si(s) -3.77 1.18 -0.74; Co(s) -2.17 2.76 -0.02; H(l) 1.19 3.01 2.41; H(l) -2.08 -1.96 2.01; H(l) 2.38 -1.03 3.15"}}, "notes": ["Some of the clean face's values are from a cell of another width."], "doubts": ["Some of these results are doubtful; see the notes after them."], "notes_on_the_results": {"doubts": ["On PET-MAD 7 of 56 starts of Si2H6* broke up, so it may split where it reaches the slab, as most of those starts put it in a ready hole in the layer. Its state is only the lowest that stayed whole."]}, "run_times": ["a search for a fragment's layers with the learned potential PET-MAD (288 atoms): 15,707 s on 16 vCPUs (AMD EPYC).", "anneals by molecular dynamics, and relaxations with a learned potential, and not DFT (176 atoms): 137 s on one shared H100.", "relaxations with a learned potential, and not DFT (176 atoms): 2 s on one shared H100.", "rev-vdW-DF2 relaxation of a slab in our DFT code, 4 runs (176 atoms): 297 to 622 s each on 16 vCPUs (AMD EPYC).", "rev-vdW-DF2 single point on a slab in our DFT code, with a search for lower electronic states, 4 runs (176 to 184 atoms): 99 to 4,112 s each on 16 vCPUs (AMD EPYC, Intel Xeon).", "a search for a fragment's poses with the learned potential PET-MAD (136 atoms): 817 s on 16 vCPUs (AMD EPYC).", "a search for a step's saddles with the learned potential PET-MAD, 2 runs (136 to 184 atoms): 1,512 to 4,707 s each on 16 vCPUs (AMD EPYC, Intel Xeon).", "a search for a fragment's poses among spectators with the learned potential PET-MAD (184 atoms): 2,970 s on 16 vCPUs (Intel Xeon).", "rev-vdW-DF2 search for a saddle and its ends in our DFT code, with the learned potential PET-MAD choosing the steps (184 atoms): 8,951 s on 16 vCPUs (Intel Xeon).", "r²SCAN+rVV10 single point on a slab in our DFT code, with a search for lower electronic states, 2 runs (176 to 184 atoms): 273 to 327 s each on 16 vCPUs (AMD EPYC, Intel Xeon).", "optB88-vdW single point on a slab in our DFT code, with a search for lower electronic states, 2 runs (176 to 184 atoms): 77 to 111 s each on 16 vCPUs (Intel Xeon).", "RPBE single point on a slab in our DFT code, with a search for lower electronic states, 2 runs (176 to 184 atoms): 51 to 120 s each on 16 vCPUs (AMD EPYC, Intel Xeon).", "rev-vdW-DF2 force constants of an adsorbate by finite differences in our DFT code, 2 runs (184 atoms): 593 to 850 s each on 16 vCPUs (AMD EPYC, Intel Xeon)."]}